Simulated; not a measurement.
{"formula": "NiIr", "space_group": "C2/m", "property": "surface energy and work function", "of": {"face": "(0 0 1)", "termination": "Ni, with Ir at 1.13 Å beneath it as cut"}, "method": {"name": "r²SCAN on a slab", "program": "dft", "known_error": "In our r²SCAN tests, work functions were 0.2 eV too low on average and up to 0.7 (37 faces of 16 crystals), and five elements' mean surface energies within 21% of measurement; compounds' are untested."}, "notes": ["The slab has no spin, so any moment that Ni would take up at the face is left out.", "The surface stress is rough: in our test on one face of a metal, it went from 0.8 to 1.9 N/m with the mesh and the thickness.", "The cut breaks 34.5 Ni–Ir (2.55 Å) and 25.9 Ni–Ni (2.57 Å) bonds per nm², for the two new faces together.", "The slab is bare and stoichiometric. A learned potential (PET-OMat) chose its cut and starting positions, from which r²SCAN relaxed it. A reconstruction may have been missed, and no other thickness was tried.", "The values leave out spin–orbit coupling."], "values": {"surface_energy_J_per_m2": 2.65, "work_function_eV": 4.65, "tensile_surface_stress_averaged_over_directions_N_per_m": 1.0, "outer_atoms_move_out_from_slab_middle_A": {"Ni": -0.14}}, "structure": {"cell": {"a": 8.653, "b": 2.677, "c": 4.375, "beta": 100.74}, "sites": [["Ni", "4i", 0.1258, 0, 0.3843], ["Ir", "4i", 0.3752, 0, 0.1208]], "relaxed_in": "r²SCAN", "starting_structure": "a calculated one from the Alexandria database", "slab": {"atoms": 16, "thickness_A": 17.2, "surface_cell": {"a": 2.68, "b": 4.53, "gamma": 72.8}}}, "ground_state": {"method": "r²SCAN", "program": "dft", "energy_above_hull_meV_per_atom": 27, "magnetic_order": "none"}, "notes_on_the_results": {"notes": ["The remaining notes are on the crystal's structure and ground state.", "The crystal lies 27 meV per atom above another structure of this formula, one from Alexandria in space group I4_1/amd."]}, "run_times": {"this_property": ["The learned potential PET-OMat, first guess at the structure, which DFT may not use (4 atoms): 9 s on 4 vCPUs (AMD EPYC).", "The learned potential PET-OMat, screening and relaxations of candidate slabs, 3 runs (at most 112 atoms): from 29 s (1 face) to 62 s (13 faces) on 16 vCPUs, summing to 2.1 min.", "r²SCAN relaxation in a fixed cell, 4 runs (cell with vacuum): from 28 s (16 atoms, 112 k-points, 4 steps) to 88 s (28 atoms, 64 k-points, 4 steps) on 16 vCPUs (Intel Xeon), summing to 3.3 min.", "r²SCAN single point, 7 runs: from 26 s (16 atoms, 273 k-points, cell with vacuum) to 1.7 min (28 atoms, 132 k-points, cell with vacuum) on 16 vCPUs (Intel Xeon), summing to 5.4 min.", "Together these used 2.9 vCPU-hours.", "These runs were for 4 cuts of its faces together."]}}